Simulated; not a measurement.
{"formula": "PdP2", "space_group": "C2/c", "property": "spin–orbit splittings at the band edges", "method": {"name": "r²SCAN with spin–orbit coupling", "program": "dft", "known_error": "In our tests on 11 semiconductors with no atom heavier than tellurium, r²SCAN's split-off energies were typically 5% under the measured ones (in Carrier and Wei, arXiv:cond-mat/0403409), while its gaps are usually too narrow, and its spin splittings have had only one test against measurement (Sakano et al., arXiv:1205.3005)."}, "notes": ["The bands, and so the gap, were made self-consistent with spin–orbit coupling, with no atom moved.", "The crystal has an inversion, which with time reversal keeps every level twofold, so no band's spins are split.", "Coordinates of k are in the reciprocal axes of the conventional cell."], "structure": {"cell": {"a": 6.895, "b": 5.864, "c": 5.887, "beta": 121.67}, "sites": [["Pd", "4c", 0.25, 0.25, 0], ["P", "8f", 0.1862, 0.1241, 0.334]], "relaxed_in": "r²SCAN", "starting_structure": "a calculated one from the Materials Project"}, "values": {"r²SCAN_gap_without_the_coupling_eV": 0.56, "r²SCAN_gap_with_the_coupling_eV": 0.55, "valence_top_at": "near k = (0.03, 0.37, −0.02)", "conduction_bottom_at": "near k = (0.53, 0, −0.66)", "valence_spin_splitting_meV": 0, "valence_spin_splitting_coefficient_α_eV_Å": 0, "conduction_spin_splitting_meV": 0, "conduction_spin_splitting_coefficient_α_eV_Å": 0}, "measured": ["Measured: band gap 0.65 eV."], "ground_state": {"method": "r²SCAN", "program": "dft", "energy_above_hull_meV_per_atom": 0, "magnetic_order": "none"}, "notes_on_the_results": {"notes": ["Without the coupling, neither edge is a threefold level that lies clear of the other bands, so no split-off energy is given.", "The remaining notes are on the crystal's structure and ground state.", "At its size, the gap in r²SCAN is typically 20 to 40% too narrow, by our tests, and can be under half the real one."]}, "run_times": {"this_property": ["r²SCAN+SOC single point with band energies (6 atoms, 144 k-points, with a search for the band edges): 36 s on 16 vCPUs (AMD EPYC)."]}}